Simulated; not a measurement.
{"film": "amorphous In–Ga–Zn oxide (In:Ga:Zn = 5:1:6)", "defect": "one added H", "method": "Plane-wave PAW DFT in VASP 6.6.1, with the potentials In_d, Ga_d_GW, Zn, O and H, at 450 eV, in a periodic amorphous cell of about 72 metal atoms, made self-consistent at the one k-point (¼, ¼, ¼). Each run begins with a rough one in PBEsol, which in a charged cell gives a BRMIX warning, as it starts from neutral atoms. Every run is a single point at a structure that r²SCAN relaxed in our DFT code, in a cell that a learned potential had quenched. A defect's structure is a minimum from a search about one site. It needn't be the lowest there, nor its charge the stable one. The cell has one defect for about 100 O, and a uniform background cancels any charge. Its O are matched to the perfect film's by the least movement, which also names any vacant site, and a distance from the defect is from the nearest of that site and its H. r²SCAN and LAK are meta-GGAs, and HSE06 is a screened hybrid. A shift is a core electron's binding energy, as XPS sees it, less its element's mean in the perfect cell. An initial-state shift has no hole, and is that of the depth of r²SCAN's 1s level, for the metals too. A shift with the hole comes from the cost in total energy of taking an electron from one atom's O 1s, In 3d, Ga 2p or Zn 2p shell and out of the cell, while the valence electrons relax, without spin, and the atoms and the other core electrons are held. That cost less the 1s level's depth is set against its mean over eight O, or two atoms of that metal, drawn at random from the perfect cell, and the difference is added to the initial-state shift. A defect's cell is aligned with the perfect one on the levels of the half of the atoms that lie furthest from the defect. The atoms described are any hydroxyl's O, the nearest metal to any H on metal and, where electrons are trapped, the nearby metal or pair of metals whose spheres gain most s electrons in r²SCAN. Beside an H, those must also match the metals that hold the electrons in our DFT code. If that leaves no O or no metal, the most changed one is added, which is that within 4 Å whose 1s level the defect moves most, up or down. In, Ga and Zn count as bonded to O within 2.65, 2.35 and 2.5 Å, and to H within 2.45, 2.2 and 2.25, and H to O within 1.3.", "film's_making": "The film is modelled by 7 cubic, periodic and stoichiometric cells of 162 atoms, with no surface and no hydrogen of their own. A learned potential cooled each from a melt, at 10 K/ps from 1,900 to 700 K, at no pressure. 1 more of this film's cells was dropped for beginning to crystallise. r²SCAN relaxed the cells to zero pressure, though a cube keeps a shear stress of about 1 GPa, and aged them: it put a vacancy (neutral, and +2) or a proton at each O, or a hydride beside each metal atom, relaxed, undid that and relaxed again, and kept any form that was over 0.04 eV lower with no O–O or metal–metal bond. A wider search can still find lower ones. A sputtered or ALD film isn't made so, and its structure may differ.", "known_errors": "An initial-state shift can have the wrong sign beside a defect: in our first 450 or so defects, r²SCAN's hole added 0.4 to 1.0 eV at a hydroxyl, and took 0.3 to 1.0 eV from a metal with trapped electrons, 0.2 ± 0.1 from a hydride's metal and 0.1 ± 0.2 from an O beside a vacancy. Beside a charged defect that was alone, with no free carriers, the shifts would be roughly 0.2 eV higher for each positive charge and lower for each negative one, which can be 100% of them, and that isn't added. The few drawn atoms leave the zero of the shifts with a hole unsure by about 0.04 eV, or 8% of a shift of 0.5 eV. In five defects' cells, a cutoff of 600 eV or four k-points moved r²SCAN's shifts by at most 0.01 eV, or 2% of their mean size. Between gases, such shifts were within about 5% of those of PySCF with all electrons, though each metal had only two or three gases. No larger cell was tried, and no second code has repeated a film.", "lab_check": "Against hydroxyls' measured O 1s shifts in eight crystalline hydroxides and oxyhydroxides, r²SCAN's were 14% (0.16 eV) off on average, mostly too small, which passes our bar of 25%. LAK's and HSE06's were 12% off. In amorphous InGaZnO₄, ZnGa₂O₄ and ZnAl₂O₄, seven separations of O 1s from a metal's line, less the same in that metal's own oxide, were 92% (0.23 eV) off in r²SCAN, which misses that bar, though the sources themselves scatter by 0.1 to 0.3 eV. The shifts of metal–metal bonds in GaSe and InSe had the right sign and were 33% too small, but are too few for a test. No shift at a vacancy or a hydride was checked.", "series": "XPS shifts: added H atoms in amorphous In–Ga–Zn oxide (In:Ga:Zn = 5:1:6)", "cell": {"name": "cell 2, site 145", "atoms_with_no_defect": "In30 Ga6 Zn36 O90", "side_Å": 12.76, "film's_density_g/cm³": 6.14}, "charge": "+1", "hydrogen_is": "a hydroxyl", "atoms_within_4_Å_of_the_defect_or_described_below,_by_their_numbers_in_this_cell,_xyz_in_Å": "H 162: 0.00 0.00 0.00; O 145: -0.78 -0.22 0.54; O 103: 1.31 0.76 -1.89; O 141: -0.26 -1.97 -1.72; In 3: -0.32 0.18 2.60; In 2: -2.00 -1.61 -0.64; In 23: -2.02 1.72 -0.01; O 79: 1.66 0.51 2.06; In 8: 1.75 -1.34 -1.75; O 102: -0.78 2.25 1.59; O 118: -2.47 0.39 -1.48; Zn 46: 1.78 2.66 -1.29; Zn 39: 2.96 -0.90 1.61; O 150: 3.38 -0.97 -0.33; In 17: 1.36 2.63 1.96; O 115: -1.62 -3.23 0.82; O 119: -0.26 -1.92 3.21; Ga 33: 0.66 0.83 -3.64; O 78: -3.67 -1.27 0.66", "about_this_form": ["A wider search in r²SCAN has since found a lower form at this site and charge.", "The film doesn't go back once this defect is undone, so its changes include a lasting rearrangement."], "atoms": [{"line": "O 1s of atom 145", "is": "a hydroxyl's O", "neighbours_(and_how_many_O_each_metal_has)": "In at 2.15 Å (6 O), In at 2.19 Å (6 O), In at 2.37 Å (5 O); H at 0.971 Å", "from_the_defect_Å": 0.97, "in_the_perfect_film": "In at 2.14 Å (6 O), In at 2.20 Å (5 O), In at 2.21 Å (6 O)", "moved_from_there_Å": 0.72, "initial-state_shift_in_r²SCAN_eV": 0.91, "of_which_the_change_from_the_perfect_film_eV": 1.26, "shift_with_the_hole_eV": {"r²SCAN": 1.81, "LAK": 1.97, "HSE06": 1.86}}, {"line": "In 3d of atom 23", "is": "the most changed metal within 4 Å", "neighbours": "O at 2.03, 2.09, 2.10, 2.16 and 2.37 Å; nearest metal In at 3.09 Å", "from_the_defect_Å": 2.66, "in_the_perfect_film": "O at 2.07, 2.12, 2.12, 2.20 and 2.20 Å; nearest metal Zn at 3.14 Å", "moved_from_there_Å": 1.51, "initial-state_shift_in_r²SCAN_eV": 0.27, "of_which_the_change_from_the_perfect_film_eV": 0.36, "shift_with_the_hole_eV": {"r²SCAN": 0.26, "LAK": 0.26, "HSE06": 0.29}}], "other_atoms_within_4_Å": {"columns": "the atom (and its neighbours), its distance from the defect in Å, its initial-state shift in r²SCAN, and the change in that from the perfect film, in eV", "rows": ["O 103 (InGaZn, was In2GaZn) 2.42 0.02 -0.61", "O 141 (In2Zn) 2.63 -0.28 0.19", "In 3 (6 O) 2.63 0.01 0.07", "In 2 (6 O) 2.64 -0.09 0.20", "O 79 (In2Zn) 2.70 -0.05 0.08", "In 8 (5 O) 2.82 0.13 -0.06", "O 102 (In4) 2.86 0.09 0.08", "O 118 (In2Ga) 2.90 -0.08 0.18", "Zn 46 (4 O) 3.45 -0.18 -0.18", "Zn 39 (4 O) 3.49 0.22 0.05", "O 150 (InZn3) 3.54 0.51 0.01", "In 17 (5 O) 3.55 0.04 -0.01", "O 115 (In2Zn2) 3.70 0.07 0.06", "O 119 (In4) 3.74 0.59 -0.06", "Ga 33 (4 O) 3.79 -0.01 -0.01", "O 78 (In2Zn2) 3.94 -0.11 0.11"]}, "initial-state_shifts_in_r²SCAN_of_the_cell's_89_O_other_than_a_hydroxyl's": {"mean_change_from_the_perfect_film_of_the_9_within_4_Å_eV": 0.0, "greatest_eV": {"here": 0.79, "at_the_same_sites_in_the_perfect_film": 0.74}, "number_over_+0.8_eV": {"here": 0, "at_the_same_sites_in_the_perfect_film": 0}}, "rough_addition_to_the_shifts_beside_the_defect_if_it_were_alone,_with_no_background_or_free_carriers,_as_a_point_charge_in_the_film's_calculated_static_permittivity_eV": 0.19, "mean_seconds_for_one_hole_on_16_vCPUs,_with_the_last_two_starting_from_r²SCAN's_orbitals": {"the start in PBEsol": 254, "r²SCAN": 396, "LAK": 608, "HSE06": 2731}, "run_times": ["r²SCAN ground state, with core levels and field gradients, in VASP, 2 runs (162 to 163 atoms): 574 to 599 s each on 16 vCPUs (AMD EPYC).", "single points with a core hole in r²SCAN, then LAK, then HSE06, in VASP, 2 runs (163 atoms): 3,880 to 4,102 s each on 16 vCPUs (AMD EPYC).", "LAK ground state, with core levels and field gradients, in VASP (163 atoms): 496 s on 16 vCPUs (AMD EPYC).", "HSE06 ground state, with core levels and field gradients, in VASP (163 atoms): 4,049 s on 16 vCPUs (AMD EPYC)."]}